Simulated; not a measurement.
{"material": "amorphous MgSiO₃ on monolayer WSe₂", "family": "amorphous insulators on monolayer channels", "design": {"channel": "WSe2", "host": "Mg", "guest": "Si", "share": 0.5, "nitrogen": 0}, "what": "one periodic stack of amorphous MgSiO₃ and monolayer WSe₂, with two interfaces", "formula": "Mg29W12H8O91Se24Si29", "method": "A stack is periodic, with one perfect trigonal prismatic sheet of 12 formula units between the two faces of a film of the insulator. The film was melted and quenched alone by the learned potential PET-MAD, with every mass set to 25 u, and four hydrogens on each face, which extra anions balance (two H₂O in an oxide). Restraints kept it within 21 Å, the anions apart, and each hydrogen on an anion near its face. That potential, with D3's dispersion, laid the sheet on the film and set the stack's height. Then r²SCAN+rVV10 relaxed its atoms for up to about eight steps at Γ, and r²SCAN at one other k-point lined up the sheet and the film's middle by the potentials at their atoms. The insulator's edges are medians over 6 cells of the glass alone, which PET-MAD quenched and r²SCAN relaxed. They are from PBE0 with 1/ε∞ of exact exchange, in one snapshot of PET-MAD's zero-point and 300 K vibrations. The sheet is cut from the 2H crystal, as r²SCAN+rVV10 relaxes that. Its edges are the free sheet's in HSE06, each moved as spin–orbit coupling moves r²SCAN's. The code is our DFT code, but for the crystal, the spin–orbit shifts and the glass's ε∞, which are VASP's.", "check_against_measurements": {"summary": "This method failed its check, against 20 barriers for holes by photoemission on MoS₂ and WS₂ of one or more layers. A change of insulator was 1.31 eV off (root mean square), where 0.5 was allowed and predicting no change gives 1.28. The values were 1.0 eV off, and the worst, one each of TiO₂ and ZnO, 2.5 eV. Three changes of channel on silica were 0.95 eV off, against 0.57. Six conduction edges by internal photoemission were from 0.4 eV too low to 1.4 eV too high. These figures are from before hydrogen was tethered to the anions in the melt. The channel's gap, which the barrier for electrons subtracts, is unchecked, as are the density, the permittivity and the bonds.", "properties": {}}, "caveats": ["The barriers rest on the dipoles of the film's faces, which the potential and the assumed amount of hydrogen set, and the standard errors leave that out. The potential feels no long-range field, and nothing keeps a film unpolarised. So a stack's barriers are for the film's middle, between faces whose own can differ by 2 eV. An insulator that is grown on a sheet may meet it quite differently, and its screening of the sheet's gap isn't included.", "A stack has a gap if r²SCAN gives it over 0.3 eV at its one k-point. The others are averaged in, and the mean is unsound if they are the majority.", "By our own rule, a cell is partly crystallised if its cations' strongest Bragg peak is over half a perfect crystal's. Glassy ones have 0.15 to 0.4 of it, and some lie between.", "The hybrid's gaps of these glasses can miss those of real films by about 2 eV either way. Silica's is 9.9 eV against a measured 8.9 (Afanas'ev and Stesmans, 2000).", "The quick quench leaves defects in some films, such as molecules of water, or silicon with under four anions."], "against_photoemission": "This very pair wasn't compared. In the check's SiO₂ on multilayer WSe₂, the insulator's conduction edge over the channel's valence edge is 0.41 eV below one group's measured value. This design may miss by another amount.", "this_stack": {"electron_barrier_ev": 2.31, "hole_barrier_ev": 3.788, "r2scan_gap_at_one_k_point_ev": 2.231}, "mean_of_all_stacks": {"electron_barrier_ev": 2.316, "hole_barrier_ev": 3.781, "percent_with_a_gap": 100.0}, "partly_crystallised": false, "strongest_bragg_peak_of_the_cations": 0.141, "closest_pair_across_without_hydrogen": {"atoms": "Se–O", "angstrom": 3.03}, "hydrogens_on_no_anion": 0, "oxygens_with_two_or_more_hydrogens": 0, "silicons_with_under_four_anions": 0, "quench_ps": 15.3, "structure_from_learned_potential": {"lattice_angstrom": [[11.424, 0.0, 0.0], [-5.712, 9.894, 0.0], [0.0, 0.0, 27.15]], "sites_fractional": [["W", 0.1571, 0.6811, 0.0643], ["Se", 0.8237, 0.348, 0.0023], ["Se", 0.8236, 0.3508, 0.1227], ["W", 0.3236, 0.0148, 0.0648], ["Se", 0.9924, 0.6829, 0.0025], ["Se", 0.9899, 0.6806, 0.1253], ["W", 0.1579, 0.1818, 0.0646], ["Se", 0.8248, 0.8484, 0.0038], ["Se", 0.823, 0.8468, 0.1248], ["W", 0.3235, 0.5145, 0.0643], ["Se", 0.9909, 0.1809, 0.0029], ["Se", 0.9907, 0.183, 0.1253], ["W", 0.4904, 0.8482, 0.0648], ["Se", 0.1583, 0.5156, 0.0025], ["Se", 0.1565, 0.5143, 0.1254], ["W", 0.4902, 0.3483, 0.0641], ["Se", 0.158, 0.0152, 0.0033], ["Se", 0.1569, 0.0146, 0.126], ["W", 0.656, 0.68, 0.0639], ["Se", 0.3234, 0.3481, 0.0029], ["Se", 0.3243, 0.3484, 0.1258], ["W", 0.8239, 0.0157, 0.0647], ["Se", 0.4901, 0.6821, 0.003], ["Se", 0.4906, 0.681, 0.1254], ["W", 0.6559, 0.1815, 0.064], ["Se", 0.3242, 0.8481, 0.0035], ["Se", 0.3236, 0.8475, 0.1258], ["W", 0.8236, 0.5168, 0.063], ["Se", 0.4894, 0.1808, 0.0029], ["Se", 0.4906, 0.1821, 0.1257], ["W", 0.9918, 0.8481, 0.0644], ["Se", 0.6557, 0.5145, 0.0021], ["Se", 0.6574, 0.515, 0.1251], ["W", 0.9919, 0.3493, 0.0635], ["Se", 0.6568, 0.0153, 0.004], ["Se", 0.6572, 0.0159, 0.1257], ["O", 0.6953, 0.9053, 0.9072], ["Mg", 0.7575, 0.2473, 0.2866], ["Mg", 0.2141, 0.6858, 0.3632], ["Si", 0.7368, 0.0122, 0.8626], ["Mg", 0.134, 0.8794, 0.2828], ["Mg", 0.3111, 0.4526, 0.7007], ["O", 0.6404, 0.4383, 0.829], ["Mg", 0.6675, 0.2208, 0.3904], ["O", 0.4495, 0.2532, 0.6517], ["Si", 0.0697, 0.0292, 0.464], ["O", 0.1407, 0.3425, 0.2526], ["O", 0.027, 0.3579, 0.4275], ["Si", 0.0799, 0.5144, 0.4425], ["Si", 0.3663, 0.2979, 0.6151], ["O", 0.7267, 0.0599, 0.7365], ["Si", 0.443, 0.9739, 0.4029], ["O", 0.6463, 0.5826, 0.4155], ["Si", 0.229, 0.237, 0.7943], ["O", 0.0633, 0.415, 0.8664], ["O", 0.2163, 0.7317, 0.6969], ["O", 0.5021, 0.8627, 0.4052], ["O", 0.4647, 0.4547, 0.6005], ["O", 0.3024, 0.8967, 0.2582], ["O", 0.2258, 0.0994, 0.7767], ["Mg", 0.2208, 0.3542, 0.4231], ["Si", 0.577, 0.7216, 0.7006], ["Mg", 0.6513, 0.5385, 0.5741], ["O", 0.073, 0.9582, 0.4126], ["O", 0.245, 0.6323, 0.2435], ["O", 0.5005, 0.1783, 0.8284], ["O", 0.5841, 0.7062, 0.4819], ["Mg", 0.7533, 0.8263, 0.5095], ["O", 0.4697, 0.7834, 0.7078], ["O", 0.8331, 0.3403, 0.3478], ["O", 0.3118, 0.2001, 0.5675], ["O", 0.1798, 0.7077, 0.5646], ["O", 0.9206, 0.53, 0.8243], ["Si", 0.5205, 0.8145, 0.3518], ["O", 0.2466, 0.3103, 0.6443], ["O", 0.7208, 0.504, 0.6426], ["Si", 0.2082, 0.4948, 0.2755], ["Mg", 0.6643, 0.8612, 0.2477], ["Mg", 0.9249, 0.5408, 0.3485], ["O", 0.6145, 0.0414, 0.8545], ["O", 0.4966, 0.8416, 0.2295], ["O", 0.7321, 0.3046, 0.6876], ["Mg", 0.0629, 0.9566, 0.7495], ["O", 0.9437, 0.5535, 0.697], ["Si", 0.9769, 0.3398, 0.6186], ["Si", 0.1568, 0.5621, 0.5453], ["O", 0.232, 0.0882, 0.3025], ["O", 0.1144, 0.445, 0.5893], ["O", 0.2118, 0.3086, 0.7454], ["Si", 0.3335, 0.8394, 0.5652], ["O", 0.8948, 0.9132, 0.645], ["O", 0.1528, 0.2614, 0.357], ["O", 0.3087, 0.5825, 0.6558], ["O", 0.8984, 0.9413, 0.3331], ["Si", 0.5128, 0.5835, 0.3092], ["Mg", 0.9933, 0.3076, 0.3547], ["O", 0.4994, 0.3065, 0.7472], ["O", 0.4464, 0.0369, 0.694], ["O", 0.8288, 0.0902, 0.3942], ["O", 0.6353, 0.1092, 0.5835], ["O", 0.5163, 0.4532, 0.3306], ["Mg", 0.0855, 0.1872, 0.6913], ["O", 0.8728, 0.153, 0.3035], ["Si", 0.7608, 0.8364, 0.6102], ["O", 0.918, 0.9648, 0.4851], ["O", 0.0352, 0.7832, 0.652], ["Mg", 0.2657, 0.2886, 0.3], ["O", 0.9073, 0.2008, 0.5878], ["O", 0.2397, 0.602, 0.4285], ["O", 0.4089, 0.9245, 0.7943], ["Si", 0.2297, 0.0413, 0.5533], ["O", 0.7019, 0.8126, 0.7366], ["O", 0.3717, 0.3244, 0.8243], ["O", 0.8483, 0.9899, 0.2246], ["O", 0.9946, 0.2985, 0.6743], ["Si", 0.5016, 0.3108, 0.8062], ["O", 0.7785, 0.5794, 0.3397], ["O", 0.3951, 0.4762, 0.4517], ["O", 0.161, 0.5942, 0.7912], ["O", 0.6592, 0.9203, 0.3224], ["O", 0.385, 0.7779, 0.3188], ["Si", 0.7623, 0.0946, 0.5645], ["Mg", 0.4015, 0.6758, 0.4727], ["O", 0.1313, 0.5014, 0.3248], ["Si", 0.5545, 0.5525, 0.4657], ["O", 0.5756, 0.1989, 0.2629], ["O", 0.6091, 0.344, 0.3923], ["Mg", 0.2308, 0.7778, 0.7771], ["Si", 0.3419, 0.7328, 0.6669], ["O", 0.1051, 0.212, 0.8317], ["Si", 0.0612, 0.7112, 0.6983], ["O", 0.5095, 0.5622, 0.7109], ["Si", 0.8198, 0.4495, 0.6596], ["Mg", 0.0897, 0.8013, 0.4031], ["O", 0.9572, 0.819, 0.2502], ["O", 0.5059, 0.0603, 0.3523], ["O", 0.6278, 0.758, 0.6446], ["Mg", 0.4068, 0.0782, 0.2967], ["O", 0.6084, 0.494, 0.5078], ["O", 0.7661, 0.7356, 0.5713], ["Mg", 0.0954, 0.0671, 0.3548], ["O", 0.4276, 0.855, 0.5194], ["Mg", 0.8513, 0.2563, 0.7253], ["O", 0.3024, 0.5797, 0.5341], ["O", 0.8742, 0.1553, 0.8732], ["Mg", 0.5632, 0.1546, 0.6437], ["O", 0.048, 0.5095, 0.502], ["O", 0.3603, 0.5066, 0.2854], ["Si", 0.4693, 0.027, 0.8406], ["Si", 0.6412, 0.4838, 0.3719], ["O", 0.0742, 0.792, 0.7489], ["O", 0.0737, 0.7397, 0.3339], ["O", 0.0176, 0.5961, 0.414], ["O", 0.529, 0.0867, 0.4439], ["Si", 0.8198, 0.0255, 0.3412], ["Si", 0.0437, 0.9265, 0.6406], ["Mg", 0.5606, 0.046, 0.5077], ["O", 0.7689, 0.9489, 0.8149], ["Si", 0.0309, 0.4826, 0.8174], ["Si", 0.7904, 0.9689, 0.7557], ["Si", 0.0012, 0.2654, 0.8418], ["O", 0.1815, 0.0132, 0.4976], ["O", 0.639, 0.6865, 0.275], ["Si", 0.3586, 0.7919, 0.2575], ["O", 0.8918, 0.419, 0.6137], ["Mg", 0.9565, 0.1904, 0.238], ["O", 0.0929, 0.97, 0.5856], ["Mg", 0.9158, 0.149, 0.4585], ["O", 0.7606, 0.1051, 0.5053], ["O", 0.3923, 0.8273, 0.6191], ["O", 0.1101, 0.1851, 0.4583], ["O", 0.2833, 0.8733, 0.4026], ["O", 0.5139, 0.6718, 0.3565], ["Mg", 0.5692, 0.4282, 0.6907], ["Mg", 0.5279, 0.9719, 0.7361], ["Mg", 0.8273, 0.7495, 0.3068], ["O", 0.8638, 0.2907, 0.2276], ["O", 0.1389, 0.0366, 0.6818], ["O", 0.3587, 0.9595, 0.8844], ["O", 0.7426, 0.9437, 0.576], ["Mg", 0.3193, 0.4977, 0.594], ["O", 0.3267, 0.98, 0.5676], ["O", 0.9542, 0.3205, 0.7907], ["O", 0.9473, 0.0371, 0.7415], ["Mg", 0.3544, 0.1319, 0.7134], ["H", 0.8746, 0.3525, 0.202], ["H", 0.9394, 0.7609, 0.2222], ["H", 0.9, 0.9438, 0.2286], ["H", 0.5748, 0.2067, 0.2277], ["H", 0.7631, 0.8918, 0.9229], ["H", 0.638, 0.5203, 0.8338], ["H", 0.8254, 0.4752, 0.8309], ["H", 0.3687, 0.014, 0.9129]]}, "structure_after_r2scan": {"lattice_angstrom": [[11.424, 0.0, 0.0], [-5.712, 9.894, 0.0], [0.0, 0.0, 27.15]], "sites_fractional": [["W", 0.1304, 0.6702, 0.0647], ["Se", 0.7962, 0.3374, 0.0021], ["Se", 0.7962, 0.3397, 0.124], ["W", 0.2962, 0.0034, 0.065], ["Se", 0.9653, 0.6722, 0.0026], ["Se", 0.9627, 0.6697, 0.1259], ["W", 0.1308, 0.1708, 0.0645], ["Se", 0.7979, 0.8373, 0.004], ["Se", 0.7953, 0.8358, 0.1253], ["W", 0.2966, 0.5044, 0.0644], ["Se", 0.9638, 0.1705, 0.0028], ["Se", 0.9642, 0.1729, 0.1252], ["W", 0.4644, 0.8379, 0.0652], ["Se", 0.131, 0.5052, 0.0024], ["Se", 0.1295, 0.5033, 0.1261], ["W", 0.4635, 0.3377, 0.0641], ["Se", 0.1309, 0.0042, 0.0031], ["Se", 0.1301, 0.0043, 0.1267], ["W", 0.6283, 0.669, 0.064], ["Se", 0.2964, 0.3376, 0.0028], ["Se", 0.2976, 0.338, 0.126], ["W", 0.7963, 0.0048, 0.0647], ["Se", 0.4627, 0.6716, 0.0028], ["Se", 0.4633, 0.67, 0.1264], ["W", 0.6297, 0.1705, 0.0643], ["Se", 0.2974, 0.837, 0.0037], ["Se", 0.2969, 0.8367, 0.1266], ["W", 0.7961, 0.5055, 0.0632], ["Se", 0.4623, 0.1695, 0.003], ["Se", 0.4636, 0.1712, 0.126], ["W", 0.965, 0.8377, 0.0647], ["Se", 0.6287, 0.5038, 0.0019], ["Se", 0.63, 0.504, 0.1256], ["W", 0.9642, 0.3389, 0.0636], ["Se", 0.6293, 0.0045, 0.0034], ["Se", 0.6311, 0.0056, 0.1267], ["O", 0.6935, 0.9099, 0.9068], ["Mg", 0.7642, 0.2536, 0.2864], ["Mg", 0.2178, 0.6876, 0.3632], ["Si", 0.7441, 0.0169, 0.8623], ["Mg", 0.1399, 0.8841, 0.2831], ["Mg", 0.3149, 0.4553, 0.701], ["O", 0.6473, 0.4423, 0.8285], ["Mg", 0.6722, 0.2205, 0.3897], ["O", 0.4558, 0.2532, 0.6514], ["Si", 0.0759, 0.033, 0.464], ["O", 0.1451, 0.3485, 0.252], ["O", 0.0285, 0.3584, 0.4276], ["Si", 0.0837, 0.5153, 0.4425], ["Si", 0.3726, 0.2985, 0.6152], ["O", 0.7333, 0.0611, 0.7369], ["Si", 0.4486, 0.9735, 0.4035], ["O", 0.647, 0.572, 0.4136], ["Si", 0.2353, 0.2389, 0.7943], ["O", 0.0746, 0.4171, 0.8666], ["O", 0.2221, 0.7324, 0.697], ["O", 0.506, 0.8609, 0.4059], ["O", 0.4732, 0.4559, 0.6011], ["O", 0.3087, 0.9015, 0.2589], ["O", 0.233, 0.1019, 0.7766], ["Mg", 0.2247, 0.3571, 0.4232], ["Si", 0.5829, 0.7249, 0.7011], ["Mg", 0.6588, 0.5381, 0.573], ["O", 0.0803, 0.9644, 0.4123], ["O", 0.2456, 0.6374, 0.243], ["O", 0.5072, 0.1828, 0.8267], ["O", 0.5927, 0.7035, 0.4803], ["Mg", 0.7592, 0.8265, 0.5091], ["O", 0.4752, 0.7857, 0.7086], ["O", 0.8389, 0.3444, 0.3483], ["O", 0.3164, 0.2018, 0.5675], ["O", 0.1892, 0.7097, 0.565], ["O", 0.9294, 0.5306, 0.8269], ["Si", 0.5253, 0.817, 0.3515], ["O", 0.2545, 0.3124, 0.6449], ["O", 0.7273, 0.5036, 0.6423], ["Si", 0.2118, 0.5001, 0.2747], ["Mg", 0.6702, 0.8662, 0.2467], ["Mg", 0.929, 0.5446, 0.3482], ["O", 0.6265, 0.0508, 0.8504], ["O", 0.4999, 0.8425, 0.2291], ["O", 0.7403, 0.3054, 0.6881], ["Mg", 0.0697, 0.9585, 0.7498], ["O", 0.9487, 0.555, 0.6979], ["Si", 0.9856, 0.3423, 0.6189], ["Si", 0.1655, 0.5642, 0.5452], ["O", 0.2406, 0.094, 0.3034], ["O", 0.1226, 0.4468, 0.5892], ["O", 0.2171, 0.3099, 0.7455], ["Si", 0.3423, 0.8425, 0.5654], ["O", 0.9007, 0.913, 0.6449], ["O", 0.1589, 0.2669, 0.357], ["O", 0.3162, 0.586, 0.6553], ["O", 0.9032, 0.9451, 0.333], ["Si", 0.5173, 0.5897, 0.3074], ["Mg", 0.9997, 0.3126, 0.354], ["O", 0.5052, 0.3122, 0.7464], ["O", 0.4531, 0.0388, 0.6953], ["O", 0.8309, 0.0914, 0.3943], ["O", 0.6436, 0.1117, 0.5847], ["O", 0.5141, 0.454, 0.3273], ["Mg", 0.0926, 0.1881, 0.691], ["O", 0.8766, 0.1561, 0.3034], ["Si", 0.7663, 0.8377, 0.6102], ["O", 0.9246, 0.9652, 0.4856], ["O", 0.0402, 0.7832, 0.6521], ["Mg", 0.2807, 0.298, 0.3023], ["O", 0.9152, 0.2019, 0.5889], ["O", 0.2435, 0.5993, 0.4281], ["O", 0.4125, 0.9269, 0.7955], ["Si", 0.2361, 0.0431, 0.553], ["O", 0.7077, 0.8139, 0.7376], ["O", 0.3781, 0.3282, 0.8239], ["O", 0.854, 0.9958, 0.2235], ["O", 0.0041, 0.3023, 0.6748], ["Si", 0.5084, 0.316, 0.8055], ["O", 0.7776, 0.5758, 0.3368], ["O", 0.3999, 0.4768, 0.4515], ["O", 0.1669, 0.5955, 0.791], ["O", 0.6635, 0.9232, 0.3221], ["O", 0.3893, 0.7786, 0.3186], ["Si", 0.7701, 0.0972, 0.5651], ["Mg", 0.4091, 0.6727, 0.4705], ["O", 0.1354, 0.506, 0.3245], ["Si", 0.5597, 0.5484, 0.4645], ["O", 0.5822, 0.2029, 0.2631], ["O", 0.5986, 0.3319, 0.3842], ["Mg", 0.2362, 0.7797, 0.7778], ["Si", 0.3488, 0.736, 0.667], ["O", 0.1112, 0.2115, 0.8319], ["Si", 0.0672, 0.7122, 0.6985], ["O", 0.5143, 0.5652, 0.7109], ["Si", 0.8266, 0.4501, 0.6601], ["Mg", 0.0962, 0.8064, 0.4033], ["O", 0.963, 0.8234, 0.2504], ["O", 0.5112, 0.0558, 0.3523], ["O", 0.6342, 0.762, 0.6452], ["Mg", 0.4142, 0.0826, 0.2976], ["O", 0.6131, 0.4894, 0.5068], ["O", 0.7696, 0.7355, 0.5713], ["Mg", 0.1013, 0.0725, 0.3542], ["O", 0.4379, 0.8577, 0.5202], ["Mg", 0.8594, 0.2571, 0.7258], ["O", 0.3108, 0.5816, 0.5335], ["O", 0.882, 0.1582, 0.8743], ["Mg", 0.5704, 0.1555, 0.6448], ["O", 0.0557, 0.5122, 0.5023], ["O", 0.3654, 0.5168, 0.284], ["Si", 0.4781, 0.0331, 0.8405], ["Si", 0.6387, 0.4777, 0.3678], ["O", 0.0803, 0.7934, 0.7491], ["O", 0.0771, 0.7438, 0.3344], ["O", 0.0226, 0.5983, 0.4142], ["O", 0.5351, 0.0875, 0.4442], ["Si", 0.8235, 0.0282, 0.341], ["Si", 0.0499, 0.927, 0.6406], ["Mg", 0.5689, 0.0488, 0.508], ["O", 0.7806, 0.9535, 0.8155], ["Si", 0.039, 0.4832, 0.8182], ["Si", 0.7979, 0.9709, 0.7562], ["Si", 0.009, 0.2665, 0.8427], ["O", 0.1878, 0.0157, 0.4973], ["O", 0.6449, 0.6917, 0.2738], ["Si", 0.3627, 0.7952, 0.2575], ["O", 0.9007, 0.4216, 0.6144], ["Mg", 0.9619, 0.1959, 0.238], ["O", 0.0998, 0.9703, 0.5857], ["Mg", 0.9209, 0.1531, 0.4579], ["O", 0.7686, 0.1087, 0.5061], ["O", 0.4008, 0.8327, 0.6198], ["O", 0.1152, 0.1887, 0.4593], ["O", 0.2887, 0.8731, 0.4041], ["O", 0.5215, 0.6751, 0.3561], ["Mg", 0.5738, 0.4321, 0.6893], ["Mg", 0.5346, 0.9748, 0.7377], ["Mg", 0.8322, 0.7521, 0.3062], ["O", 0.8715, 0.2994, 0.2272], ["O", 0.1449, 0.0372, 0.6817], ["O", 0.3748, 0.97, 0.8866], ["O", 0.7494, 0.9457, 0.5761], ["Mg", 0.3289, 0.5008, 0.5936], ["O", 0.3335, 0.9821, 0.5672], ["O", 0.9614, 0.3216, 0.7915], ["O", 0.9541, 0.0391, 0.7409], ["Mg", 0.3619, 0.1342, 0.7138], ["H", 0.9017, 0.3773, 0.2067], ["H", 0.9447, 0.7656, 0.2222], ["H", 0.9056, 0.9493, 0.2274], ["H", 0.5808, 0.2103, 0.2279], ["H", 0.7539, 0.8846, 0.9219], ["H", 0.6486, 0.5265, 0.8324], ["H", 0.8337, 0.4751, 0.8336], ["H", 0.3873, 0.026, 0.9148]]}, "definitions": "The barrier for holes is the channel's valence edge less the insulator's, and that for electrons is the insulator's conduction edge less the channel's. By our own rule, the glass's valence edge passes over one filled level for every 20 anions, which in oxides usually puts it 0.2 to 0.7 eV under the highest, and with nitrogen can put it further. Its conduction edge passes over up to as many empty levels that are spread over fewer than ten atoms.", "run_times": ["r²SCAN and HSE06 on the channel in our DFT code, 2 runs (3 to 12 atoms): 24 to 45 s each on 16 vCPUs (AMD EPYC, Intel Xeon).", "melt, quench and vibrations of the glass with PET-MAD, 6 runs (120 atoms): 3,242 to 4,259 s each on 4 vCPUs (AMD EPYC).", "r²SCAN relaxation of the glass in our DFT code, 6 runs (120 atoms): 161 to 710 s each on 16 vCPUs (Intel Xeon).", "levels of the glass in our DFT code, once with HSE06 and twice with dielectric-dependent PBE0, 6 runs (120 atoms): 285 to 844 s each on 16 vCPUs (AMD EPYC, Intel Xeon).", "melt and quench of the film with PET-MAD, 16 runs (157 atoms): 1,236 to 3,500 s each on 4 vCPUs (AMD EPYC, Intel Xeon).", "relaxation of the sheet on the film with PET-MAD and D3, 16 runs (193 atoms): 312 to 792 s each on 4 vCPUs (AMD EPYC, Intel Xeon).", "r²SCAN+rVV10 relaxation of the stack in our DFT code, 16 runs (193 atoms): 72 to 167 s each on 16 vCPUs (AMD EPYC, Intel Xeon)."]}